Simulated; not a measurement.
{"formula": "V3Ga", "space_group": "Pm-3n", "property": "magnetic order and moments", "units": {"net spin moment": "μB per formula unit", "spin moment of V": "μB"}, "notes": ["An atom's calculated moment is the spin within a sphere whose radius is about 0.4 of its shortest bond. That isn't what is measured: in an ionic crystal it leaves out part of the ion's spin, a tenth in one test. So no difference from a measured moment is worked out.", "A hybrid's magnetic order is among a few collinear orders from r²SCAN's search.", "A ground state's net spin moment is of the spins alone.", "A ground state's spin moment of V is of the spin within an atomic sphere.", "A ground state's magnetic order is among collinear orders.", "The starting structure is a calculated one from the Materials Project, with 8 atoms in the primitive cell.", "Each ground state has the lowest of a few collinear magnetic orders, which needn't be the real crystal's.", "A method without structure_from relaxed the crystal itself. Its time sums all of its runs on this crystal, with any search of magnetic orders. A method with structure_from starts from that ground state, whose runs its time leaves out, and so does one with relaxed_again_from, which then relaxes the crystal by its own method. Runs on elements and free atoms, which many crystals share, are mostly left out too. Machines differ, so like runs' times can differ severalfold. K-points are counted before symmetry."], "calculated": {"the local density approximation": [{"method": "LDA", "program": "our DFT code", "values": {"magnetic order": "none", "net spin moment": 0.0, "spin moment of V": 0.0}, "vCPU_hours": 0.12, "longest_run": "Our DFT code, LDA single point (16 atoms, 250 k-points, spin-polarised, light settings): 15 s on 4 vCPUs (AMD EPYC)"}], "GGAs": [{"method": "AM05", "program": "VASP 6.6.1", "values": {"magnetic order": "none", "net spin moment": 0.0, "spin moment of V": 0.0}}, {"method": "BLYP", "program": "our DFT code", "qualified_as": {"magnetic order": "undecided"}, "values": {"magnetic order": "ferromagnetic", "net spin moment": 0.48, "spin moment of V": 0.12}, "vCPU_hours": 0.14, "longest_run": "Our DFT code, BLYP single point (16 atoms, 250 k-points, spin-polarised, light settings): 21 s on 4 vCPUs (AMD EPYC)"}, {"method": "PBE", "program": "our DFT code", "qualified_as": {"magnetic order": "undecided"}, "values": {"magnetic order": "ferromagnetic", "net spin moment": 0.73, "spin moment of V": 0.17}, "vCPU_hours": 0.25, "longest_run": "Our DFT code, PBE single point (8 atoms, 500 k-points, spin-polarised, light settings): 34 s on 4 vCPUs (AMD EPYC)"}, {"method": "PBEsol", "program": "our DFT code", "qualified_as": {"magnetic order": "undecided"}, "values": {"magnetic order": "ferromagnetic", "net spin moment": 0.3, "spin moment of V": 0.07}, "vCPU_hours": 0.16, "longest_run": "Our DFT code, PBEsol single point (16 atoms, 250 k-points, spin-polarised, light settings): 21 s on 4 vCPUs (AMD EPYC)"}, {"method": "revPBE", "program": "our DFT code", "qualified_as": {"magnetic order": "undecided"}, "values": {"magnetic order": "ferromagnetic", "net spin moment": 0.99, "spin moment of V": 0.24}, "vCPU_hours": 0.22, "longest_run": "Our DFT code, revPBE single point (8 atoms, 250 k-points, spin-polarised, light settings): 25 s on 4 vCPUs (AMD EPYC)"}, {"method": "RPBE", "program": "our DFT code", "qualified_as": {"magnetic order": "undecided"}, "values": {"magnetic order": "ferromagnetic", "net spin moment": 1.08, "spin moment of V": 0.26}, "vCPU_hours": 0.19, "longest_run": "Our DFT code, RPBE single point (16 atoms, 250 k-points, spin-polarised, light settings): 38 s on 4 vCPUs (AMD EPYC)"}], "GGAs with dispersion forces": [{"method": "BEEF-vdW", "program": "VASP 6.6.1", "qualified_as": {"magnetic order": "undecided"}, "values": {"magnetic order": "ferromagnetic", "net spin moment": 0.94, "spin moment of V": 0.22}}, {"method": "optB86b-vdW", "program": "VASP 6.6.1", "values": {"magnetic order": "none", "net spin moment": 0.0, "spin moment of V": 0.0}}, {"method": "optB88-vdW", "program": "VASP 6.6.1", "values": {"magnetic order": "none", "net spin moment": 0.0, "spin moment of V": 0.0}}, {"method": "PBE+D3", "program": "our DFT code", "qualified_as": {"magnetic order": "undecided"}, "values": {"magnetic order": "ferromagnetic", "net spin moment": 0.48, "spin moment of V": 0.11}, "vCPU_hours": 0.15, "longest_run": "Our DFT code, PBE+D3 single point (16 atoms, 250 k-points, spin-polarised, light settings): 17 s on 4 vCPUs (AMD EPYC)"}, {"method": "rev-vdW-DF2", "program": "VASP 6.6.1", "values": {"magnetic order": "none", "net spin moment": 0.0, "spin moment of V": 0.0}}, {"method": "revPBE+D3", "program": "our DFT code", "qualified_as": {"magnetic order": "undecided"}, "values": {"magnetic order": "ferromagnetic", "net spin moment": 0.52, "spin moment of V": 0.12}, "vCPU_hours": 0.17, "longest_run": "Our DFT code, revPBE+D3 single point (8 atoms, 500 k-points, spin-polarised, light settings): 21 s on 4 vCPUs (AMD EPYC)"}, {"method": "rVV10", "program": "VASP 6.6.1", "values": {"magnetic order": "none", "net spin moment": 0.0, "spin moment of V": 0.0}}, {"method": "vdW-DF-cx", "program": "VASP 6.6.1", "values": {"magnetic order": "none", "net spin moment": 0.0, "spin moment of V": 0.0}}, {"method": "vdW-DF2", "program": "VASP 6.6.1", "values": {"magnetic order": "none", "net spin moment": 0.0, "spin moment of V": 0.0}}, {"method": "vdW-DF3-opt2", "program": "VASP 6.6.1", "values": {"magnetic order": "none", "net spin moment": 0.0, "spin moment of V": 0.0}}], "meta-GGAs": [{"method": "LAK", "program": "VASP 6.6.1", "qualified_as": {"net spin moment": "in its own antiferromagnetic order"}, "values": {"magnetic order": "antiferromagnetic", "net spin moment": 0.0, "spin moment of V": 1.44}}, {"method": "MS2", "program": "VASP 6.6.1", "qualified_as": {"net spin moment": "in its own antiferromagnetic order"}, "notes": ["In our tests on magnetic metals, MS2's runs in VASP on one structure settled in states up to 0.17 eV per atom apart."], "values": {"magnetic order": "antiferromagnetic", "net spin moment": 0.0, "spin moment of V": 0.89}}, {"method": "OFR2", "program": "VASP 6.6.1", "values": {"magnetic order": "ferromagnetic", "net spin moment": 1.08, "spin moment of V": 0.26}}, {"method": "r²SCAN", "program": "our DFT code", "qualified_as": {"net spin moment": "in its own antiferromagnetic order"}, "notes": ["In our tests r²SCAN made most magnetic metals' net moments too large, a few by over half. A weak moment can be several times too large, and even a large one may not be real."], "values": {"magnetic order": "antiferromagnetic", "net spin moment": 0.0, "spin moment of V": 1.19}, "vCPU_hours": 2.7, "longest_run": "Our DFT code, r²SCAN relaxation (16 atoms, 180 k-points, spin-polarised, 6 steps): 3.6 min on 16 vCPUs (AMD EPYC)"}, {"method": "r²SCAN", "program": "VASP 6.6.1", "qualified_as": {"net spin moment": "in its own antiferromagnetic order"}, "notes": ["In our tests r²SCAN made most magnetic metals' net moments too large, a few by over half. A weak moment can be several times too large, and even a large one may not be real."], "values": {"magnetic order": "antiferromagnetic", "net spin moment": 0.0, "spin moment of V": 1.19}}, {"method": "r²SCAN+D3", "program": "our DFT code", "qualified_as": {"net spin moment": "in its own antiferromagnetic order"}, "notes": ["In our tests, without D3, r²SCAN made most magnetic metals' net moments too large, a few by over half. A weak moment can be several times too large, and even a large one may not be real."], "values": {"magnetic order": "antiferromagnetic", "net spin moment": 0.0, "spin moment of V": 1.1}, "vCPU_hours": 1.0, "longest_run": "Our DFT code, r²SCAN+D3 single point (8 atoms, 500 k-points, spin-polarised, light settings): 1.9 min on 4 vCPUs (AMD EPYC)"}, {"method": "r²SCAN+D4", "program": "our DFT code", "qualified_as": {"net spin moment": "in its own antiferromagnetic order"}, "notes": ["In our tests, without D4, r²SCAN made most magnetic metals' net moments too large, a few by over half. A weak moment can be several times too large, and even a large one may not be real."], "values": {"magnetic order": "antiferromagnetic", "net spin moment": 0.0, "spin moment of V": 1.16}, "vCPU_hours": 1.6, "longest_run": "Our DFT code, r²SCAN+D4 single point (8 atoms, 500 k-points, spin-polarised, light settings): 3.6 min on 4 vCPUs (AMD EPYC)"}, {"method": "r²SCAN+rVV10", "program": "our DFT code", "qualified_as": {"net spin moment": "in its own antiferromagnetic order"}, "notes": ["In our tests, without rVV10, r²SCAN made most magnetic metals' net moments too large, a few by over half. A weak moment can be several times too large, and even a large one may not be real."], "values": {"magnetic order": "antiferromagnetic", "net spin moment": 0.0, "spin moment of V": 1.14}, "vCPU_hours": 1.2, "longest_run": "Our DFT code, r²SCAN+rVV10 single point (8 atoms, 500 k-points, spin-polarised, light settings): 58 s on 16 vCPUs (AMD EPYC)"}, {"method": "SCAN", "program": "VASP 6.6.1", "qualified_as": {"net spin moment": "in its own antiferromagnetic order"}, "values": {"magnetic order": "antiferromagnetic", "net spin moment": 0.0, "spin moment of V": 1.17}}], "hybrid functionals": [{"method": "B3LYP", "program": "our DFT code", "qualified_as": {"net spin moment": "in its own antiferromagnetic order"}, "notes": ["In a magnetic alloy or element, B3LYP has several states of the d orbitals, and one of lower symmetry may lie below this one. In our tests in HSE06 one did in four of eight such metals, by 0.04 to 0.21 eV per atom. Opposed spins can themselves lower the symmetry and reach such a state, so the difference between the two orders may be off by as much."], "values": {"magnetic order": "antiferromagnetic", "net spin moment": 0.0, "spin moment of V": 1.7}, "vCPU_hours": 11, "longest_run": "Our DFT code, B3LYP single point (8 atoms, 108 k-points, spin-polarised): 10 min on 16 vCPUs (AMD EPYC)"}, {"method": "HSE06", "program": "our DFT code", "qualified_as": {"net spin moment": "in its own antiferromagnetic order"}, "notes": ["In a magnetic alloy or element, HSE06 has several states of the d orbitals, and one of lower symmetry may lie below this one. In our tests in HSE06 one did in four of eight such metals, by 0.04 to 0.21 eV per atom. Opposed spins can themselves lower the symmetry and reach such a state, so the difference between the two orders may be off by as much."], "values": {"magnetic order": "antiferromagnetic", "net spin moment": 0.0, "spin moment of V": 1.79}, "vCPU_hours": 7.7, "longest_run": "Our DFT code, HSE06 relaxation (8 atoms, 108 k-points, spin-polarised, 5 steps): 7.2 min on 16 vCPUs (AMD EPYC)"}, {"method": "HSE06+D3", "program": "our DFT code", "qualified_as": {"net spin moment": "in its own antiferromagnetic order"}, "notes": ["In a magnetic alloy or element, HSE06+D3 has several states of the d orbitals, and one of lower symmetry may lie below this one. In our tests in HSE06 one did in four of eight such metals, by 0.04 to 0.21 eV per atom. Opposed spins can themselves lower the symmetry and reach such a state, so the difference between the two orders may be off by as much."], "values": {"magnetic order": "antiferromagnetic", "net spin moment": 0.0, "spin moment of V": 1.62}, "vCPU_hours": 5.1, "longest_run": "Our DFT code, HSE06+D3 relaxation (8 atoms, 108 k-points, spin-polarised, 5 steps): 6.1 min on 16 vCPUs (AMD EPYC)"}, {"method": "HSEsol", "program": "our DFT code", "qualified_as": {"net spin moment": "in its own antiferromagnetic order"}, "notes": ["In a magnetic alloy or element, HSEsol has several states of the d orbitals, and one of lower symmetry may lie below this one. In our tests in HSE06 one did in four of eight such metals, by 0.04 to 0.21 eV per atom. Opposed spins can themselves lower the symmetry and reach such a state, so the difference between the two orders may be off by as much."], "values": {"magnetic order": "antiferromagnetic", "net spin moment": 0.0, "spin moment of V": 1.65}, "vCPU_hours": 8.8, "longest_run": "Our DFT code, HSEsol single point (8 atoms, 108 k-points, spin-polarised): 8.6 min on 16 vCPUs (Intel Xeon)"}, {"method": "PBE0", "program": "our DFT code", "qualified_as": {"net spin moment": "in its own antiferromagnetic order"}, "notes": ["In a magnetic alloy or element, PBE0 has several states of the d orbitals, and one of lower symmetry may lie below this one. In our tests in HSE06 one did in four of eight such metals, by 0.04 to 0.21 eV per atom. Opposed spins can themselves lower the symmetry and reach such a state, so the difference between the two orders may be off by as much."], "values": {"magnetic order": "antiferromagnetic", "net spin moment": 0.0, "spin moment of V": 1.79}, "vCPU_hours": 9.2, "longest_run": "Our DFT code, PBE0 relaxation (8 atoms, 108 k-points, spin-polarised, 5 steps): 8.2 min on 16 vCPUs (AMD EPYC)"}, {"method": "r²SCAN0", "program": "our DFT code", "qualified_as": {"net spin moment": "in its own antiferromagnetic order"}, "notes": ["In a magnetic alloy or element, r²SCAN0 has several states of the d orbitals, and one of lower symmetry may lie below this one. In our tests in HSE06 one did in four of eight such metals, by 0.04 to 0.21 eV per atom. Opposed spins can themselves lower the symmetry and reach such a state, so the difference between the two orders may be off by as much."], "values": {"magnetic order": "antiferromagnetic", "net spin moment": 0.0, "spin moment of V": 1.96}, "vCPU_hours": 7.9, "longest_run": "Our DFT code, r²SCAN0 relaxation (8 atoms, 108 k-points, spin-polarised, 5 steps): 7.4 min on 16 vCPUs (AMD EPYC)"}, {"method": "r²SCANh", "program": "our DFT code", "qualified_as": {"net spin moment": "in its own antiferromagnetic order"}, "notes": ["In a magnetic alloy or element, r²SCANh has several states of the d orbitals, and one of lower symmetry may lie below this one. In our tests in HSE06 one did in four of eight such metals, by 0.04 to 0.21 eV per atom. Opposed spins can themselves lower the symmetry and reach such a state, so the difference between the two orders may be off by as much."], "values": {"magnetic order": "antiferromagnetic", "net spin moment": 0.0, "spin moment of V": 1.64}, "vCPU_hours": 5.8, "longest_run": "Our DFT code, r²SCANh relaxation (8 atoms, 108 k-points, spin-polarised, 5 steps): 4.2 min on 16 vCPUs (AMD EPYC)"}]}, "without_a_value": [{"methods": ["PBE+U in our DFT code"], "why": "Our set-up doesn't run it: PBE+U's Hubbard U and elements' energies were fitted to oxides, and don't hold in an alloy."}, {"methods": ["revTPSS in VASP"], "why": "It gave no result. The electrons settled in another state when the bands were calculated."}]}